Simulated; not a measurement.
{"formula": "TiFe2Ir", "space_group": "F-43m", "property": "Mössbauer parameters", "of": {"nucleus": "193Ir"}, "method": {"name": "r²SCAN", "program": "dft", "known_error": "In our tests its isomer shifts missed 7 measured ones by 0.12 mm/s on average, of a range of 2.5, but none was in an alloy."}, "notes": ["The parameters are for atoms at rest. They are calculated with harder PAW data than usual. Velocities are for the γ ray of 73 keV.", "The hyperfine field rests on the calculated magnetic order, leaves out its orbital and dipolar parts, which can be as large, and isn't given as a value. It has hardly been tested at this nucleus, and may be several times off.", "The isomer shift is against Ir metal, from the density at the nucleus by a straight line that is fitted to the measured shifts of 7 sites. So few sites make the known error itself unsure, and five of them are complex ions, which we calculated in salts of our own choice.", "The values leave out spin–orbit coupling.", "The remaining notes are on the crystal's structure and ground state.", "r²SCAN puts the magnetic metals Cr, Fe and Co too low in energy beside many of their compounds, so one that has been made can seem unstable, most of all where that element is among its competing phases.", "r²SCAN can give a metal moments that are too large, or that the real one lacks, and can choose the wrong order."], "structure": {"cell": {"a": 5.983}, "sites": [["Ti", "4a", 0, 0, 0], ["Fe", "4b", 0.5, 0.5, 0.5], ["Fe", "4c", 0.25, 0.25, 0.25], ["Ir", "4d", 0.75, 0.75, 0.75]], "relaxed_in": "r²SCAN", "starting_structure": "a calculated one from the Open Quantum Materials Database"}, "values": {"sites": {"Ir": {"isomer_shift_mm_per_s": 1.66, "quadrupole_splitting_mm_per_s": 0, "contact_hyperfine_field_T": null}}}, "ground_state": {"method": "r²SCAN", "program": "dft", "energy_above_hull_meV_per_atom": 51, "magnetic_order": "ferromagnetic"}, "notes_on_the_results": {"notes": ["At Ir the calculation gives a contact hyperfine field of −16.7 T, counted as positive along the crystal's net spin moment.", "By Löwdin's projections, Ir's d orbitals hold 8.05 electrons. These counts move charge from anions to cations, so they compare only between sites with like neighbours, and to about 0.03 electron."]}, "run_times": {"this_property": ["r²SCAN single point with electric field gradients (4 atoms, 26×26×26 k-mesh, spin-polarised, 800 eV cutoff): 1.7 min on 16 vCPUs (AMD EPYC).", "r²SCAN single point with electric field gradients (4 atoms, 19×19×19 k-mesh, spin-polarised, 800 eV cutoff): 3.3 min on 4 vCPUs (AMD EPYC).", "r²SCAN single point (4 atoms, 16×16×16 k-mesh, spin-polarised): 55 s on 4 vCPUs (AMD EPYC).", "Together these used 45 vCPU-minutes."]}}